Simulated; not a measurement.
{"formula": "Sr2PtRuO6", "space_group": "C2/m", "property": "phonon spectrum", "method": {"name": "harmonic phonons by finite displacements in r²SCAN", "program": "The DFT code for the forces and phonopy 4.13 for the interpolation, with our own scripts for the force constants and sums", "known_error": "In our tests on crystals that r²SCAN makes magnetic metals, the highest optical frequency at Γ, without any longitudinal shift, was typically 4% from the measured one and at worst 19% (12 crystals), but it gave a stable ferromagnet (hcp Co) a large imaginary mode in two programs."}, "notes": ["The force constants are from frozen waves at 6 distinct wavevectors, on a superlattice that is at least 9 Å across. The softest waves were calculated again with more k-points.", "The electrons are smeared by 0.15 eV, which weakens any anomaly that comes from the Fermi surface.", "On a superlattice under 10 Å across the displacements may be off by 5% or more, since it has few of the long waves on which they rest.", "The sums over the modes are given whether or not the crystal survives to each temperature, and leave out anharmonicity, thermal expansion, the electrons' part and the spins' part.", "The forces are those of its calculated ferrimagnetic order at 0 K.", "The k-points can move a metal's low modes far: in our tests a denser mesh raised one by half in one metal, and made a large imaginary one real in another.", "The spectrum is that of this magnetic state, and weak moments that the real metal lacks could hide an instability.", "An instability that the Fermi surface causes between the calculated wavevectors could be missed, as could a weak one to a uniform strain.", "The Debye temperature is that of a Debye spectrum with the same mean frequency, and can lie far from the usual one, which rests on the sound waves.", "The dispersion's lines are in the reciprocal axes of the conventional cell, and run from Γ up to the wave that doubles the primitive cell. A point with * is interpolated, which is least sure for the lowest branches, and can make a real mode imaginary. On a superlattice under 10 Å across, a low mode with * can be off by half or more, as one was in our test of HfVGe.", "Wavevectors q are in the reciprocal axes of the conventional cell.", "The values leave out spin–orbit coupling.", "The remaining notes are on the crystal's structure and ground state.", "Without a U, r²SCAN can turn an insulating oxide or halide with moments into a metal.", "The magnetic orders were compared without spin–orbit coupling, which is strong on Ru, and can change which is lowest.", "r²SCAN can give a metal moments that are too large, or that the real one lacks, and can choose the wrong order."], "caution": "Some of these results are doubtful; see the notes after them.", "values": {"has_imaginary_modes": false, "highest_frequency_cm-1": 729, "optical_frequencies_at_gamma_cm-1": [105, 130, 131, 136, 145, 165, 166, 188, 195, 219, 237, 259, 272, 300, 342, 355, 357, 375, 429, 440, 456, 586, 598, 638, 645, 666, 723], "frequencies_at_zone_boundary_cm-1": {"q = (1, 0, 0)": [30, 69, 76, 106, 110, 119, 140, 153, 159, 166, 183, 203, 210, 246, 276, 293, 303, 331, 340, 357, 370, 425, 442, 454, 598, 631, 639, 658, 667, 721], "q = (0, 0, 1/2)": [60, 65, 96, 114, 122, 123, 147, 149, 166, 168, 177, 210, 212, 239, 278, 284, 286, 306, 361, 376, 387, 395, 436, 468, 598, 612, 634, 635, 711, 726], "q = (1/2, 1/2, 0)": [73, 74, 104, 114, 119, 131, 133, 161, 168, 170, 188, 189, 240, 270, 274, 297, 301, 302, 370, 389, 395, 409, 411, 433, 603, 621, 629, 661, 672, 705], "q = (1/2, 1/2, 1/2)": [79, 89, 89, 95, 107, 110, 132, 139, 161, 180, 215, 227, 229, 255, 264, 276, 303, 314, 371, 378, 404, 414, 454, 462, 592, 617, 622, 633, 689, 710], "q = (1, 0, 1/2)": [88, 92, 105, 109, 120, 125, 140, 143, 169, 171, 174, 219, 222, 238, 284, 292, 293, 294, 364, 387, 391, 392, 438, 465, 581, 597, 628, 634, 713, 722]}, "dispersion_cm-1": {"(ζ, 0, 0)": {"ζ = 0": [0, 0, 0, 105, 130, 131, 136, 145, 165, 167, 188, 195, 219, 237, 259, 272, 300, 342, 355, 357, 375, 429, 440, 456, 586, 598, 638, 645, 666, 723], "ζ = 1/2*": [27, 49, 77, 84, 122, 124, 139, 146, 160, 167, 197, 198, 212, 242, 266, 282, 301, 337, 347, 356, 376, 424, 441, 458, 598, 608, 639, 650, 667, 722], "ζ = 1": [30, 69, 76, 106, 110, 119, 140, 153, 159, 166, 183, 203, 210, 246, 276, 293, 303, 331, 340, 357, 370, 425, 442, 454, 598, 631, 639, 658, 667, 721]}, "(0, ζ, 0)": {"ζ = 0": [0, 0, 0, 105, 130, 131, 136, 145, 165, 167, 188, 195, 219, 237, 259, 272, 300, 342, 355, 357, 375, 429, 440, 456, 586, 598, 638, 645, 666, 723], "ζ = 1/2*": [57, 91, 105, 116, 117, 126, 142, 154, 165, 166, 190, 192, 240, 271, 282, 287, 300, 305, 370, 390, 394, 408, 410, 434, 602, 625, 627, 661, 671, 706], "ζ = 1": [30, 69, 76, 106, 110, 119, 140, 153, 159, 166, 183, 203, 210, 246, 276, 293, 303, 331, 340, 357, 370, 425, 442, 454, 598, 631, 639, 658, 667, 721]}, "(0, 0, ζ)": {"ζ = 0": [0, 0, 0, 105, 130, 131, 136, 145, 165, 167, 188, 195, 219, 237, 259, 272, 300, 342, 355, 357, 375, 429, 440, 456, 586, 598, 638, 645, 666, 723], "ζ = 1/4*": [37, 63, 105, 109, 109, 127, 136, 140, 150, 180, 185, 188, 227, 231, 268, 274, 307, 322, 355, 360, 385, 421, 440, 457, 598, 598, 636, 639, 686, 728], "ζ = 1/2": [60, 65, 96, 114, 122, 123, 147, 149, 166, 168, 177, 210, 212, 239, 278, 284, 286, 306, 361, 376, 387, 395, 436, 468, 598, 612, 634, 635, 711, 726]}}, "density_of_states": {"bin_width_cm-1": 40, "percent_of_modes": [0, 4, 12, 12, 9, 7, 7, 8, 3, 8, 6, 4, 0, 0, 2, 9, 3, 4, 2]}, "mean_frequency_cm-1": 319, "mean_frequency_by_element_cm-1": {"Sr": 133, "Pt": 156, "Ru": 248, "O": 419}, "debye_temperature_of_the_mean_frequency_K": 611, "widest_gap_cm-1": 112, "branch_groups": [{"branches": 24, "range_cm-1": [0, 469], "kinetic_energy_percent": {"O": 51, "Sr": 25, "Pt": 12, "Ru": 11}}, {"branches": 6, "range_cm-1": [581, 729], "kinetic_energy_percent": {"O": 94}}], "zero_point_energy_meV_per_atom": 59.2, "vibrational_free_energy_meV_per_atom": {"50 K": 59, "100 K": 57, "200 K": 46, "298 K": 26, "600 K": -70, "1000 K": -255}, "vibrational_entropy_J_per_K_mol_atoms": {"50 K": 1.8, "100 K": 6.3, "200 K": 15.3, "298 K": 22.6, "600 K": 37.9, "1000 K": 50.1}, "isochoric_heat_capacity_J_per_K_mol_atoms": {"50 K": 3.9, "100 K": 9.5, "200 K": 16.5, "298 K": 19.9, "600 K": 23.4, "1000 K": 24.4}, "isochoric_specific_heat_at_298_K_J_per_g_K": 0.351, "mean_on_site_force_constant_N_per_m": {"Sr": 105, "Pt": 429, "Ru": 489, "O": 195}, "rms_displacement_along_one_axis_at_298_K_Å": {"Sr": 0.086, "Pt": 0.061, "Ru": 0.061, "O": 0.088}, "rms_displacement_along_one_axis_at_0_K_Å": {"Sr": 0.041, "Pt": 0.027, "Ru": 0.031, "O": 0.057}, "rms_displacement_by_axis_at_298_K_Å": {"Sr": {"a": 0.088, "b": 0.092, "c": 0.081}, "Pt": {"a": 0.067, "b": 0.057, "c": 0.058}, "Ru": {"a": 0.068, "b": 0.057, "c": 0.063}, "O": {"a": 0.092, "b": 0.088, "c": 0.089}}}, "structure": {"cell": {"a": 10.792, "b": 5.365, "c": 4.941, "beta": 108.81}, "sites": [["Sr", "4i", 0.2308, 0, 0.7129], ["Pt", "2a", 0, 0, 0], ["Ru", "2d", 0, 0.5, 0.5], ["O", "4i", 0.3267, 0, 0.2339], ["O", "8j", 0.0708, 0.2475, 0.2984]], "relaxed_in": "r²SCAN", "starting_structure": "a calculated one from the Alexandria database"}, "ground_state": {"method": "r²SCAN", "program": "dft", "energy_above_hull_meV_per_atom": 57, "magnetic_order": "ferrimagnetic", "kind_of_order_is_decided_in_this_method": false}, "notes_on_the_results": {"notes": ["The zone's boundary is listed only where a wave doubles the cell. The softest mode there has 72% of its kinetic energy on Sr and 28% on O, and moves the atoms mostly along b.", "It's calculated as a metal, without LO–TO splitting, so if the real crystal has a gap, the top of each band of modes may be too low.", "The remaining notes are on the crystal's structure and ground state.", "The magnetic order is undecided, since the lowest states are too close to rank with confidence."]}, "run_times": {"this_property": ["r²SCAN single point, 97 runs (spin-polarised): from 18 s (10 atoms, 480 k-points) to 2.4 min (20 atoms, 576 k-points) on 16 vCPUs, summing to 94 min.", "phonopy, phonon spectrum and thermal properties from given force constants (10 atoms): 2 s on 4 vCPUs (Intel Xeon).", "phonopy, phonon density of states from given force constants (10 atoms): 2 s on 4 vCPUs (Intel Xeon).", "phonopy, phonon dispersion from given force constants (10 atoms): 2 s on 4 vCPUs (Intel Xeon).", "Together these used 25 vCPU-hours."]}}